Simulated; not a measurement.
{"formula": "BiPtInO6", "space_group": "P4_2nm", "property": "optical response and colour of a metal", "method": {"name": "r²SCAN", "program": "dft", "known_error": "In our tests on 21 metals, its reflectance near 633 nm missed the measured one by 4 percentage points in the median, but by 19 to 28 in copper, TiN and AuAl₂, and in an earlier test by 38 in VN."}, "notes": ["The spectrum is that of independent particles, without local fields or spin–orbit coupling. The free electrons' damping isn't calculated, but taken as 0.1 eV. The transitions between bands are smeared by 0.1 eV, and their lifetimes, which would smooth peaks and dips, are left out.", "A reflectance is a flat surface's at normal incidence, and the colour is that of its mirror reflection in daylight. They and ε are means over polarisations. The film is free-standing and has that mean ε, and the sunlight is AM1.5G. The sphere is far smaller than the wavelength, and a value for a range is a mean over photon energy."], "caution": "Some of these results are doubtful; see the notes after them.", "structure": {"cell": {"a": 4.788, "c": 9.829}, "sites": [["Bi", "2a", 0, 0, 0], ["Pt", "2a", 0, 0, 0.3343], ["In", "2a", 0, 0, 0.6691], ["O", "4c", 0.1858, 0.1858, 0.4937], ["O", "4c", 0.1854, 0.1854, 0.1765], ["O", "4c", 0.2037, 0.2037, 0.835]], "relaxed_in": "r²SCAN", "starting_structure": "a calculated one from the Alexandria database"}, "values": {"unscreened_plasma_energy_of_free_electrons_eV": null, "polarisation_of_plasmon_and_onset": "none, as they are those of the mean ε", "lowest_plasmon_eV": null, "interband_onset_eV": 1.18, "reflectance_percent": {"450 nm": 29, "550 nm": 27, "633 nm": 27, "650 nm": 27}, "permittivity_at_633_nm": {"ε1": 9.0, "ε2": 3.6}, "interband_ε2": {"0.5 eV": 0.33, "0.75 eV": 0.49, "1 eV": 0.68, "1.25 eV": 1.2, "1.5 eV": 1.8, "2 eV": 3.7, "3 eV": 6.0, "5 eV": 4.9}, "colour_CIELAB": {"L*": 59, "a*": 2, "b*": -2, "C*": 3}, "sunlight_absorbed_by_an_opaque_piece_percent": 74, "daylight_through_a_10_nm_film_percent": 59, "width_of_hyperbolic_range_eV": 0.0, "absorption_of_a_small_sphere_in_water_um2_per_um3": {"400 to 700 nm": 8.1, "700 to 1350 nm": 1.5}, "mean_interband_ε2_from_800_to_2500_nm": 0.88}, "ground_state": {"method": "r²SCAN", "program": "dft", "energy_above_hull_meV_per_atom": 79, "magnetic_order": "none"}, "notes_on_the_results": {"notes": ["In this method it is a semimetal, whose few free carriers depend on how the Fermi level is smeared. Their plasma energy comes out about 0.5 eV, which is too rough to count as a value, and the plasmon gets none either.", "Up to 8 eV, the mean ε₂ of the transitions between bands has local peaks of 6.4 at 2.9 eV, 6.4 at 4.4 eV and 5.8 at 5.6 eV. It first reaches 1 at 1.18 eV.", "At 633 nm, depending on the polarisation, it reflects 24% across c and 32% along c, a contrast of 7 points by the unrounded values.", "The absorption of a small sphere of it in water has no strong, clear peak between 0.5 and 5 eV, but rises to 39 μm² per μm³ by 5 eV. The sphere's plasmon needs ε₁ near −3.5 and a small ε₂.", "The remaining notes are on the crystal's structure and ground state.", "The ground state's bands, in r²SCAN, touch or overlap only slightly, and that functional can close a real gap.", "Spin–orbit coupling takes the ground state's density of states at the Fermi level from 0.04 to 0.00 per eV per atom."]}, "run_times": {"this_property": ["r²SCAN single point with independent-particle optics (18 atoms, 294 k-points, 147-point k-mesh for the optics, 165 bands, k·p interpolation between the k-points): 66 s on 4 vCPUs (AMD EPYC)."]}}